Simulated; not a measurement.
{"formula": "Zr2ZnGa3", "space_group": "Fmmm", "property": "orbital make-up of the electronic states", "method": {"name": "r²SCAN, with Löwdin's projections of the states", "program": "our DFT code", "known_error": "In our tests on 61 crystals, our DFT code and VASP agreed within 0.05 eV on a centre and 1 point on a share nine times in ten, but another choice of orbitals often changes a share by 10 to 60% of itself, and typically moves a centre by 0.1 eV, or by 0.3 for an early metal's d and 0.7 for a metal's p."}, "notes": ["Our DFT code projects the states on free atoms' orbitals, made orthogonal by Löwdin's method, and our own script averages over energy, so counts and shares are approximate.", "A shell's centre is the mean energy of the middle 80% of its filled states, over all its element's atoms, and its marks are the means around their 10% and 90% points. Its count includes its share of the bonds, so a formally empty shell has one too.", "In our tests against measurement (in arXiv:1505.05245 and arXiv:2007.11150), r²SCAN put the d states of Zn and Cd 1.6 to 3.2 eV too high.", "Energies are from the Fermi level, and states are counted down to −17 eV. A shell may have gaps between its marks, so its centre is a mean and needn't be a level. Weight in a distant band can pull a mark far out, and the centre too.", "Densities of states are of both spins, and are converged to about 5%, except beside narrow peaks and in dips. Those at the Fermi level are averaged over about 0.1 eV, so beside a steep edge they take in its tail.", "The rest of the states lies in shells that aren't named, such as most elements' outer s, or in no orbital, as between the atoms. Most metals' empty p shells aren't projected on, so their neighbours' counts and shares take in part of that weight."], "values": {"filled_shells": {"Zr 4d": {"electrons_per_atom": 3.3, "centre_eV": -2.35, "lower_mark_eV": -6.6, "upper_mark_eV": -0.5}, "Zn 3d": {"electrons_per_atom": 9.9, "centre_eV": -8.01, "lower_mark_eV": -8.4, "upper_mark_eV": -7.6}, "Ga 4s": {"electrons_per_atom": 1.0, "centre_eV": -7.78, "lower_mark_eV": -10.1, "upper_mark_eV": -4.0}, "Ga 4p": {"electrons_per_atom": 2.5, "centre_eV": -3.7, "lower_mark_eV": -8.0, "upper_mark_eV": -1.4}}, "states_at_the_fermi_level_per_eV_per_atom": 0.28, "mean_states_per_eV_per_atom_in_ranges_from_the_fermi_level": {"−1.5 to 0 eV": 0.4, "−0.3 to 0 eV": 0.3, "0 to 0.3 eV": 0.3, "0 to 1.5 eV": 0.5}, "shares_at_the_fermi_level_percent": {"Zr 4d": 72, "Ga 4p": 19, "Ga 4s": 2, "Zn 3d": 1, "the rest": 7}, "states_at_the_fermi_level_per_eV_per_atom_of_its_element": {"Zr 4d": 0.61, "Zn 3d": 0.012, "Ga 4s": 0.01, "Ga 4p": 0.1}}, "structure": {"cell": {"a": 6.675, "b": 8.456, "c": 14.65}, "sites": [["Zr", "8f", 0.25, 0.25, 0.25], ["Zr", "8g", 0.2485, 0, 0], ["Zn", "8i", 0, 0, 0.3334], ["Ga", "8i", 0, 0, 0.1683], ["Ga", "16m", 0, 0.2475, 0.4161]], "relaxed_in": "r²SCAN", "starting_structure": "a calculated one from the Alexandria database"}, "ground_state": {"method": "r²SCAN", "program": "our DFT code", "energy_above_hull_meV_per_atom": 48, "magnetic_order": "none"}, "notes_on_the_results": {"notes": ["Within 1.5 eV of the Fermi level the density of states, per eV and atom and averaged over about 0.1 eV, is highest (0.80) at the upper end of that range. Within 1.5 eV of the Fermi level it is lowest (0.28) at the Fermi level."]}, "run_times": {"this_property": ["Our DFT code, r²SCAN single point with density of states (12 atoms, 7×7×7 k-mesh, 13×13×13 k-mesh for the density of states): 42 s on 16 vCPUs (Intel Xeon)."]}}